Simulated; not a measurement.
{"formula": "V3Se4S2", "space_group": "P-6m2", "property": "magnetic ground state among collinear orders", "method": {"name": "r²SCAN+rVV10", "program": "dft", "known_error": "On metals of V to Ni other than oxides and halides in our tests, it told rightly whether a magnet has a net moment or is an antiferromagnet in 82 of 96, made strong magnets' net moments 14% too large on average, and gave moments to 13 of 22 that have no magnetic order. Its competing phases and elements may have used any of our builds. Put on one zero, their energies agreed within 0.13 meV per atom in nine of ten, but about one magnetic run in fifty ended in another state."}, "notes": ["The moments are spins alone, and a site's is that within a sphere whose radius is about 0.4 of its atom's shortest bond.", "A label such as V1 counts that element's sites, in the structure's order.", "Plain r²SCAN's moments in the antiferromagnetic metals that we tested were about right where the measured ones are large, but 1 to 2 μB too high where those are about 2 μB or less. Plain r²SCAN also gives moments, small or large, to many metals that have no magnetic order."], "caution": "Some of these results are doubtful; see the notes after them.", "structure": {"cell": {"a": 3.28, "c": 19.421}, "sites": [["V", "1a", 0, 0, 0], ["V", "2h", "1/3", "2/3", 0.3202], ["Se", "2g", 0, 0, 0.2381], ["Se", "2g", 0, 0, 0.4024], ["S", "2h", "1/3", "2/3", 0.075]], "relaxed_in": "r²SCAN+rVV10", "starting_structure": "a calculated one from the Alexandria database"}, "values": {"magnetic_order": "antiferromagnetic", "kind_of_order_is_decided_in_this_method": false, "net_moment_μB_per_formula_unit": 0.0, "site_moments_μB": {"V1": [0.99, -0.99], "V2": [1.01, -1.01], "Se1": [0.09, -0.09], "Se2": [0.08, -0.08], "S": [0.08, -0.08]}, "list_of_orders": [{"order": "the ground state's order (spins opposed in none of the V1–V1 pairs at 3.28 Å, all of the V1–V2 pairs at 6.50 Å and all of the V2–V2 pairs at 6.99 Å)", "energy_meV_per_magnetic_atom": -1.6}, {"order": "spins opposed in none of the V1–V1 pairs at 3.28 Å, half of the V1–V2 pairs at 6.50 Å and all of the V2–V2 pairs at 6.99 Å", "energy_meV_per_magnetic_atom": -1.1}, {"order": "spins opposed in none of the V1–V1 pairs at 3.28 Å, all of the V1–V2 pairs at 6.50 Å and none of the V2–V2 pairs at 6.99 Å", "energy_meV_per_magnetic_atom": -1.1}, {"order": "parallel spins", "energy_meV_per_magnetic_atom": 0}]}, "ground_state": {"method": "r²SCAN+rVV10", "program": "dft", "energy_above_hull_meV_per_atom": 47}, "notes_on_the_results": {"notes": ["By their coarse meshes of k-points, the list's energies can be several meV off.", "The magnetic order is undecided, since the lowest states are too close to rank with confidence. One of them has a net moment of 1.0 μB per formula unit, and the values are for another. Spins are parallel out to 5.68 Å, and opposed in all of the V1–V2 pairs at 6.50 Å and in none of the V1–V1 pairs at 6.56 Å. The spins form alternating (001) layers, 6.2 to 7.0 Å apart.", "This is the lowest state found from 16 collinear starts. The list's distances and energies, per V, are from rougher runs with fewer k-points, on the structure relaxed from parallel spins. With the two compared states relaxed and with the full k-points, this state lies 1.6 meV per V below parallel spins. The list leaves out further states, from −0.6 up.", "The V ions lie on a symmetry axis and, by a rough count from the net moment, may have their d level partly filled, and no run started from a Jahn–Teller distortion that alternates from ion to ion. So r²SCAN+rVV10 could have missed a gap that needs such a distortion, or an order of the orbitals or charges.", "The ground state's bands, in r²SCAN+rVV10, touch or overlap only slightly, and that functional can close a real gap."]}}